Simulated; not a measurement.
{"formula": "Ba2LaSbO6", "space_group": "C2/m", "property": "electric field gradients and quadrupole couplings", "method": {"name": "r²SCAN", "program": "dft", "known_error": "In our tests on 74 crystals, 83 quadrupole couplings of various elements lay typically 10% from the measured ones, and within 25% four times in five, though small ones can be far off."}, "notes": ["The gradients are for atoms at rest. Vzz is the tensor's principal value of largest size. A coupling is the size of eQVzz/h, for the isotope's tabulated quadrupole moment Q (Stone, IAEA, INDC(NDS)-0833, 2021). A site's number counts its element's sites in the structure's order.", "Spin–orbit coupling is left out, which can move the gradients at and beside Sb. In our tests it moved some heavy elements' by next to nothing, and Bi's in Bi₂Se₃ by over half.", "The remaining notes are on the crystal's structure and ground state.", "The gap in r²SCAN is typically 20 to 30% too narrow, by our tests."], "structure": {"cell": {"a": 10.554, "b": 6.095, "c": 6.152, "beta": 125.24}, "sites": [["Ba", "4i", 0.2481, 0, 0.7441], ["La", "2a", 0, 0, 0], ["Sb", "2d", 0, 0.5, 0.5], ["O", "4i", 0.2721, 0, 0.2139], ["O", "8j", 0.0312, 0.2689, 0.3045]], "relaxed_in": "r²SCAN", "starting_structure": "a guess, made by putting other elements into a known structure and scaling its cell"}, "values": {"sites": {"Ba": {"Vzz_1e21_V_per_m2": -4.2, "asymmetry": 0.69, "isotope": "137Ba", "quadrupole_coupling_size_MHz": 23.9, "highest_NQR_line_MHz": 12.9}, "La": {"Vzz_1e21_V_per_m2": -2.73, "asymmetry": 0.75, "isotope": "139La", "quadrupole_coupling_size_MHz": 13.6, "highest_NQR_line_MHz": 2.73}, "Sb": {"Vzz_1e21_V_per_m2": -0.28, "asymmetry": 0.73, "Vzz_axis": "at 54° to its shortest bond (to O)", "isotope": "121Sb", "quadrupole_coupling_size_MHz": 3.62, "highest_NQR_line_MHz": 1.0}, "O1": {"Vzz_1e21_V_per_m2": 6.3, "asymmetry": 0.2, "isotope": "17O", "quadrupole_coupling_size_MHz": 3.9, "highest_NQR_line_MHz": 1.16}, "O2": {"Vzz_1e21_V_per_m2": 6.07, "asymmetry": 0.07, "isotope": "17O", "quadrupole_coupling_size_MHz": 3.76, "highest_NQR_line_MHz": 1.13}}}, "ground_state": {"method": "r²SCAN", "program": "dft", "energy_above_hull_meV_per_atom": 0, "magnetic_order": "none"}, "notes_on_the_results": {"notes": ["By Löwdin's projections, Sb's p orbital along the axis of Vzz holds 0.60 electrons, and the two across it 0.60 each on average. These counts move charge from anions to cations, so they compare only between sites with like neighbours, and to about 0.03 electron. In our tests an imbalance of under 0.2 electron followed the gradient poorly.", "The remaining notes are on the crystal's structure and ground state.", "The crystal's relaxation began in space group P2_1/c with 20 atoms in the primitive cell, and ended within 0.03 Å of the higher symmetry of space group C2/m."]}, "run_times": {"this_property": ["r²SCAN single point with electric field gradients (10 atoms, 6×6×6 k-mesh): 9 s on 4 vCPUs (AMD EPYC).", "r²SCAN single point (10 atoms, 6×6×6 k-mesh): 25 s on 4 vCPUs (Intel Xeon).", "Together these used 2.3 vCPU-minutes."]}}